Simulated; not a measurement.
{"formula": "MgMnB4", "space_group": "Cmmm", "property": "Bader charges", "method": {"name": "r²SCAN, with Bader's analysis of the density", "program": "our DFT code", "known_error": "In our tests on over 100 crystals, our DFT code's and VASP's mean charges of an element differed by 0.01 e in the median, and by about 0.3 e at most, in perchlorates, where our DFT code's match a calculation with all the electrons."}, "notes": ["Sites are numbered by element in the order of the structure's list, and are given only where an element's atoms differ by 0.05 e or more.", "A Bader charge is not an oxidation state: in a salt it's usually smaller, and in an alloy it also counts how the atoms share the space.", "Our own script averages the atoms' charges, and gives any maximum of the density on a bond between two like atoms of a non-metal or metalloid to those atoms.", "Electrons between the atoms, as in an electride, count as an atom's unless the density has a maximum there.", "The remaining notes are on the crystal's structure and ground state.", "r²SCAN can give a metal moments that are too large, or that the real one lacks, and can choose the wrong order."], "caution": "The crystal's structure or ground state is in some doubt; see the notes after the results.", "values": {"mean_charges_e": {"Mg": 1.72, "Mn": 0.72, "B": -0.61}, "charges_of_unlike_sites_e": {"B1": -0.67, "B2": -0.71, "B3": -0.53}, "mean_basin_volumes_Å3": {"Mg": 5.0, "Mn": 9.2, "B": 9.5}}, "structure": {"cell": {"a": 7.128, "b": 9.15, "c": 3.201}, "sites": [["Mg", "4i", 0, 0.1962, 0], ["Mn", "4g", 0.3265, 0, 0], ["B", "4h", 0.1234, 0, 0.5], ["B", "4j", 0, 0.406, 0.5], ["B", "8q", 0.2245, 0.3412, 0.5]], "relaxed_in": "r²SCAN", "starting_structure": "a calculated one, made by putting other elements into a structure from the Materials Project or the Crystallography Open Database and relaxing it with the learned potential PET-OMat"}, "ground_state": {"method": "r²SCAN", "program": "our DFT code", "energy_above_hull_meV_per_atom": 7, "magnetic_order": "antiferromagnetic"}, "notes_on_the_results": {"notes": ["The remaining notes are on the crystal's structure and ground state.", "The crystal lies 7 meV per atom above another structure of this formula, one from OQMD in space group Pbam."]}, "run_times": {"this_property": ["Our DFT code, r²SCAN single point with Bader charges (12 atoms, 882 k-points, spin-polarised): 40 s on 16 vCPUs (AMD EPYC)."]}}